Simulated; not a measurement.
{"material": "amorphous Lu₀.₉Hf₀.₁O₀.₉₄N₀.₄ on 4H-SiC", "family": "amorphous insulators on GaN and silicon carbide", "design": {"channel": "4H-SiC", "host": "Lu", "guest": "Hf", "share": 0.1, "nitrogen": 0.3}, "what": "one periodic stack of amorphous Lu₀.₉Hf₀.₁O₀.₉₄N₀.₄ and 4H-SiC(0001), with two interfaces", "formula": "Hf4Lu38C120H24N20O47Si120", "method": "Quenched from the melt with the learned potential PET-MAD, and partly relaxed in r²SCAN with the channel's inner planes held. The barriers use this stack's line-up, HSE06 edges for the channel, and dielectric-dependent PBE0 edges for the vibrating glass. The channel is two mirrored halves, whose backs are capped with hydrogen and face each other across a gap.", "check_against_measurements": {"summary": "Barriers for holes were compared with 18 photoemission values from three groups, mostly of simple oxides on GaN. A change of insulator within one group's values was 0.63 eV off, against 1.03 eV for predicting no change, but among the metal oxides alone it was hardly better than predicting no change. Barriers for electrons failed the same check (1.6 eV off, no better than no change), and oxynitrides, the interface's own dipole and the other properties are unchecked.", "properties": {"barrier for holes": {"bar": "missed, with an error in a change of 0.63 eV, where 0.5 was allowed and predicting no change gives 1.03", "least_change_taken_as_resolved": "0.65 eV"}}, "failed": {"barrier for electrons": "an error in a change of 1.63 eV, against a bar of 0.50 and 1.60 for predicting no change"}}, "known_limit": "Against 12 measured cases on GaN and SiC, ten of this method's conduction edges were within about 0.8 eV, as often high as low. MgO's was about 3 eV too low, and that of an oxide of Al and Ti 1.5 eV too high. So a change in the barrier for electrons between insulators was no better than predicting none.", "caveats": ["By our own rule, a cell is partly crystallised if its cations' strongest Bragg peak is over half a perfect crystal's. Glassy ones have 0.15 to 0.4 of it, and some lie between.", "The hybrid's gaps of these glasses can miss those of real films by about 2 eV either way. Silica's is 9.9 eV against a measured 8.9 (Afanas'ev and Stesmans, 2000), and MgO's barriers on GaN are 2.3 eV for holes and 0.1 for electrons, against a measured 1.2 and 2.8 (Supardan and colleagues, 2019)."], "quench_ps": 13.8, "partly_crystallised": false, "strongest_bragg_peak_of_the_cations": 0.321, "barriers_ev": {"electrons": -0.57, "holes": 1.175}, "r2scan_gap_at_one_k_point_ev": 1.448, "largest_force_left_ev_angstrom": 0.129, "structure_from_learned_potential": {"lattice_angstrom": [[9.228, 5.328, 0.0], [-9.228, 5.328, 0.0], [0.0, 0.0, 46.47]], "sites_fractional": [["Si", 0.9994, 0.5062, 0.5892], ["Si", 0.1616, 0.8337, 0.5869], ["Si", 0.9938, 0.997, 0.5902], ["Si", 0.1648, 0.3414, 0.5947], ["Si", 0.3334, 0.6809, 0.5904], ["Si", 0.3247, 0.1602, 0.5942], ["Si", 0.4943, 0.4981, 0.5819], ["Si", 0.6612, 0.8305, 0.5896], ["Si", 0.5106, 0.009, 0.5926], ["Si", 0.6663, 0.3403, 0.591], ["Si", 0.8289, 0.6663, 0.5899], ["Si", 0.8346, 0.1715, 0.5886], ["C", 0.1653, 0.6689, 0.5748], ["C", 0.3355, 0.002, 0.5776], ["C", 0.163, 0.1693, 0.5789], ["C", 0.3307, 0.5066, 0.5779], ["C", 0.5017, 0.8392, 0.5763], ["C", 0.4925, 0.3292, 0.5771], ["C", 0.6632, 0.6657, 0.5757], ["C", 0.8289, 0.9989, 0.5765], ["C", 0.6686, 0.1739, 0.5762], ["C", 0.8322, 0.5041, 0.5758], ["C", 0.9935, 0.8331, 0.5752], ["C", 0.0018, 0.3386, 0.5766], ["Si", 0.1665, 0.667, 0.535], ["Si", 0.3345, 0.001, 0.5365], ["Si", 0.1659, 0.1672, 0.5372], ["Si", 0.3315, 0.5007, 0.5356], ["Si", 0.5003, 0.8352, 0.5359], ["Si", 0.4982, 0.331, 0.5355], ["Si", 0.6668, 0.6671, 0.5346], ["Si", 0.8325, 0.0, 0.5357], ["Si", 0.6668, 0.1678, 0.5359], ["Si", 0.8335, 0.5006, 0.5356], ["Si", 0.9988, 0.8333, 0.5352], ["Si", 0.0005, 0.334, 0.536], ["C", 0.1667, 0.5, 0.5221], ["C", 0.3333, 0.8333, 0.5221], ["C", 0.1667, 1.0, 0.5221], ["C", 0.3333, 0.3333, 0.5221], ["C", 0.5, 0.6667, 0.5221], ["C", 0.5, 0.1667, 0.5221], ["C", 0.6667, 0.5, 0.5221], ["C", 0.8333, 0.8333, 0.5221], ["C", 0.6667, 1.0, 0.5221], ["C", 0.8333, 0.3333, 0.5221], ["C", 0.0, 0.6667, 0.5221], ["C", 0.0, 0.1667, 0.5221], ["Si", 0.1667, 0.5, 0.4814], ["Si", 0.3333, 0.8333, 0.4814], ["Si", 0.1667, 1.0, 0.4814], ["Si", 0.3333, 0.3333, 0.4814], ["Si", 0.5, 0.6667, 0.4814], ["Si", 0.5, 0.1667, 0.4814], ["Si", 0.6667, 0.5, 0.4814], ["Si", 0.8333, 0.8333, 0.4814], ["Si", 0.6667, 1.0, 0.4814], ["Si", 0.8333, 0.3333, 0.4814], ["Si", 0.0, 0.6667, 0.4814], ["Si", 0.0, 0.1667, 0.4814], ["C", 0.1667, 0.6667, 0.4678], ["C", 0.3333, 0.0, 0.4678], ["C", 0.1667, 0.1667, 0.4678], ["C", 0.3333, 0.5, 0.4678], ["C", 0.5, 0.8333, 0.4678], ["C", 0.5, 0.3333, 0.4678], ["C", 0.6667, 0.6667, 0.4678], ["C", 0.8333, 0.0, 0.4678], ["C", 0.6667, 0.1667, 0.4678], ["C", 0.8333, 0.5, 0.4678], ["C", 0.0, 0.8333, 0.4678], ["C", 0.0, 0.3333, 0.4678], ["Si", 0.1667, 0.6667, 0.4272], ["Si", 0.3333, 0.0, 0.4272], ["Si", 0.1667, 0.1667, 0.4272], ["Si", 0.3333, 0.5, 0.4272], ["Si", 0.5, 0.8333, 0.4272], ["Si", 0.5, 0.3333, 0.4272], ["Si", 0.6667, 0.6667, 0.4272], ["Si", 0.8333, 0.0, 0.4272], ["Si", 0.6667, 0.1667, 0.4272], ["Si", 0.8333, 0.5, 0.4272], ["Si", 0.0, 0.8333, 0.4272], ["Si", 0.0, 0.3333, 0.4272], ["C", 1.0, 0.5, 0.4137], ["C", 0.1667, 0.8333, 0.4137], ["C", 0.0, 0.0, 0.4137], ["C", 0.1667, 0.3333, 0.4137], ["C", 0.3333, 0.6667, 0.4137], ["C", 0.3333, 0.1667, 0.4137], ["C", 0.5, 0.5, 0.4137], ["C", 0.6667, 0.8333, 0.4137], ["C", 0.5, 1.0, 0.4137], ["C", 0.6667, 0.3333, 0.4137], ["C", 0.8333, 0.6667, 0.4137], ["C", 0.8333, 0.1667, 0.4137], ["Si", 1.0, 0.5, 0.373], ["Si", 0.1667, 0.8333, 0.373], ["Si", 0.0, 0.0, 0.373], ["Si", 0.1667, 0.3333, 0.373], ["Si", 0.3333, 0.6667, 0.373], ["Si", 0.3333, 0.1667, 0.373], ["Si", 0.5, 0.5, 0.373], ["Si", 0.6667, 0.8333, 0.373], ["Si", 0.5, 1.0, 0.373], ["Si", 0.6667, 0.3333, 0.373], ["Si", 0.8333, 0.6667, 0.373], ["Si", 0.8333, 0.1667, 0.373], ["C", 0.1667, 0.6667, 0.3594], ["C", 0.3333, 0.0, 0.3594], ["C", 0.1667, 0.1667, 0.3594], ["C", 0.3333, 0.5, 0.3594], ["C", 0.5, 0.8333, 0.3594], ["C", 0.5, 0.3333, 0.3594], ["C", 0.6667, 0.6667, 0.3594], ["C", 0.8333, 0.0, 0.3594], ["C", 0.6667, 0.1667, 0.3594], ["C", 0.8333, 0.5, 0.3594], ["C", 0.0, 0.8333, 0.3594], ["C", 0.0, 0.3333, 0.3594], ["H", 0.1667, 0.6667, 0.3364], ["H", 0.3333, 0.0, 0.3364], ["H", 0.1667, 0.1667, 0.3364], ["H", 0.3333, 0.5, 0.3364], ["H", 0.5, 0.8333, 0.3364], ["H", 0.5, 0.3333, 0.3364], ["H", 0.6667, 0.6667, 0.3364], ["H", 0.8333, 0.0, 0.3364], ["H", 0.6667, 0.1667, 0.3364], ["H", 0.8333, 0.5, 0.3364], ["H", 0.0, 0.8333, 0.3364], ["H", 0.0, 0.3333, 0.3364], ["Si", 0.9964, 0.5037, 0.9981], ["Si", 0.1656, 0.8359, 0.9978], ["Si", 0.9933, 0.9974, 0.9997], ["Si", 0.1699, 0.3337, 0.001], ["Si", 0.332, 0.6664, 0.999], ["Si", 0.331, 0.169, 0.9977], ["Si", 0.5054, 0.5017, 0.0005], ["Si", 0.6647, 0.8331, 0.0012], ["Si", 0.4949, 0.9987, 0.9988], ["Si", 0.6612, 0.3308, 0.9971], ["Si", 0.8344, 0.6681, 0.0008], ["Si", 0.8284, 0.1653, 0.0006], ["C", 0.1653, 0.6671, 0.0127], ["C", 0.3314, 0.0014, 0.0129], ["C", 0.1621, 0.1643, 0.0135], ["C", 0.3357, 0.5017, 0.0135], ["C", 0.497, 0.8325, 0.0132], ["C", 0.4989, 0.3329, 0.0133], ["C", 0.6684, 0.6685, 0.0145], ["C", 0.8305, 0.001, 0.0141], ["C", 0.6631, 0.1662, 0.013], ["C", 0.8296, 0.4983, 0.013], ["C", 0.9991, 0.8345, 0.0137], ["C", 0.9992, 0.3346, 0.0123], ["Si", 0.1664, 0.6669, 0.0534], ["Si", 0.333, 0.0004, 0.0533], ["Si", 0.166, 0.1658, 0.0539], ["Si", 0.3338, 0.5004, 0.054], ["Si", 0.4994, 0.8332, 0.0539], ["Si", 0.5, 0.3328, 0.0536], ["Si", 0.6671, 0.6672, 0.0546], ["Si", 0.8326, 0.9999, 0.0544], ["Si", 0.6655, 0.1669, 0.0536], ["Si", 0.8325, 0.4993, 0.0536], ["Si", 0.0005, 0.8337, 0.0539], ["Si", 0.9999, 0.3339, 0.0536], ["C", 0.1667, 0.5, 0.0676], ["C", 0.3333, 0.8333, 0.0676], ["C", 0.1667, 1.0, 0.0676], ["C", 0.3333, 0.3333, 0.0676], ["C", 0.5, 0.6667, 0.0676], ["C", 0.5, 0.1667, 0.0676], ["C", 0.6667, 0.5, 0.0676], ["C", 0.8333, 0.8333, 0.0676], ["C", 0.6667, 1.0, 0.0676], ["C", 0.8333, 0.3333, 0.0676], ["C", 0.0, 0.6667, 0.0676], ["C", 0.0, 0.1667, 0.0676], ["Si", 0.1667, 0.5, 0.1084], ["Si", 0.3333, 0.8333, 0.1084], ["Si", 0.1667, 1.0, 0.1084], ["Si", 0.3333, 0.3333, 0.1084], ["Si", 0.5, 0.6667, 0.1084], ["Si", 0.5, 0.1667, 0.1084], ["Si", 0.6667, 0.5, 0.1084], ["Si", 0.8333, 0.8333, 0.1084], ["Si", 0.6667, 1.0, 0.1084], ["Si", 0.8333, 0.3333, 0.1084], ["Si", 0.0, 0.6667, 0.1084], ["Si", 0.0, 0.1667, 0.1084], ["C", 0.1667, 0.6667, 0.1219], ["C", 0.3333, 0.0, 0.1219], ["C", 0.1667, 0.1667, 0.1219], ["C", 0.3333, 0.5, 0.1219], ["C", 0.5, 0.8333, 0.1219], ["C", 0.5, 0.3333, 0.1219], ["C", 0.6667, 0.6667, 0.1219], ["C", 0.8333, 0.0, 0.1219], ["C", 0.6667, 0.1667, 0.1219], ["C", 0.8333, 0.5, 0.1219], ["C", 0.0, 0.8333, 0.1219], ["C", 0.0, 0.3333, 0.1219], ["Si", 0.1667, 0.6667, 0.1626], ["Si", 0.3333, 0.0, 0.1626], ["Si", 0.1667, 0.1667, 0.1626], ["Si", 0.3333, 0.5, 0.1626], ["Si", 0.5, 0.8333, 0.1626], ["Si", 0.5, 0.3333, 0.1626], ["Si", 0.6667, 0.6667, 0.1626], ["Si", 0.8333, 0.0, 0.1626], ["Si", 0.6667, 0.1667, 0.1626], ["Si", 0.8333, 0.5, 0.1626], ["Si", 0.0, 0.8333, 0.1626], ["Si", 0.0, 0.3333, 0.1626], ["C", 1.0, 0.5, 0.176], ["C", 0.1667, 0.8333, 0.176], ["C", 0.0, 0.0, 0.176], ["C", 0.1667, 0.3333, 0.176], ["C", 0.3333, 0.6667, 0.176], ["C", 0.3333, 0.1667, 0.176], ["C", 0.5, 0.5, 0.176], ["C", 0.6667, 0.8333, 0.176], ["C", 0.5, 1.0, 0.176], ["C", 0.6667, 0.3333, 0.176], ["C", 0.8333, 0.6667, 0.176], ["C", 0.8333, 0.1667, 0.176], ["Si", 1.0, 0.5, 0.2167], ["Si", 0.1667, 0.8333, 0.2167], ["Si", 0.0, 0.0, 0.2167], ["Si", 0.1667, 0.3333, 0.2167], ["Si", 0.3333, 0.6667, 0.2167], ["Si", 0.3333, 0.1667, 0.2167], ["Si", 0.5, 0.5, 0.2167], ["Si", 0.6667, 0.8333, 0.2167], ["Si", 0.5, 1.0, 0.2167], ["Si", 0.6667, 0.3333, 0.2167], ["Si", 0.8333, 0.6667, 0.2167], ["Si", 0.8333, 0.1667, 0.2167], ["C", 0.1667, 0.6667, 0.2303], ["C", 0.3333, 0.0, 0.2303], ["C", 0.1667, 0.1667, 0.2303], ["C", 0.3333, 0.5, 0.2303], ["C", 0.5, 0.8333, 0.2303], ["C", 0.5, 0.3333, 0.2303], ["C", 0.6667, 0.6667, 0.2303], ["C", 0.8333, 0.0, 0.2303], ["C", 0.6667, 0.1667, 0.2303], ["C", 0.8333, 0.5, 0.2303], ["C", 0.0, 0.8333, 0.2303], ["C", 0.0, 0.3333, 0.2303], ["H", 0.1667, 0.6667, 0.2533], ["H", 0.3333, 0.0, 0.2533], ["H", 0.1667, 0.1667, 0.2533], ["H", 0.3333, 0.5, 0.2533], ["H", 0.5, 0.8333, 0.2533], ["H", 0.5, 0.3333, 0.2533], ["H", 0.6667, 0.6667, 0.2533], ["H", 0.8333, 0.0, 0.2533], ["H", 0.6667, 0.1667, 0.2533], ["H", 0.8333, 0.5, 0.2533], ["H", 0.0, 0.8333, 0.2533], ["H", 0.0, 0.3333, 0.2533], ["Lu", 0.7047, 0.9938, 0.6508], ["O", 0.9628, 0.9159, 0.906], ["O", 0.2974, 0.6535, 0.7908], ["N", 0.0524, 0.3141, 0.7916], ["N", 0.5808, 0.0027, 0.7409], ["N", 0.6572, 0.3257, 0.9602], ["N", 0.6683, 0.3597, 0.6267], ["Lu", 0.194, 0.895, 0.7145], ["Lu", 0.3258, 0.9334, 0.6477], ["Lu", 0.1296, 0.2209, 0.7617], ["Lu", 0.7666, 0.1381, 0.7678], ["N", 0.701, 0.9753, 0.8045], ["Lu", 0.3683, 0.4697, 0.7058], ["N", 0.5127, 0.5865, 0.8331], ["N", 0.6918, 0.2795, 0.6883], ["N", 0.3752, 0.3816, 0.899], ["O", 0.9793, 0.9783, 0.6256], ["Lu", 0.1515, 0.0011, 0.9391], ["O", 0.4946, 0.4404, 0.6745], ["Lu", 0.8863, 0.9297, 0.7086], ["Lu", 0.8737, 0.037, 0.8848], ["O", 0.617, 0.4017, 0.7389], ["O", 0.8124, 0.6709, 0.625], ["N", 0.1587, 0.375, 0.7264], ["Lu", 0.1174, 0.531, 0.7603], ["O", 0.5013, 0.6297, 0.736], ["O", 0.312, 0.0661, 0.905], ["Hf", 0.7973, 0.5062, 0.9366], ["O", 0.6552, 0.8107, 0.6251], ["N", 0.987, 0.506, 0.9609], ["O", 0.4964, 0.991, 0.9641], ["O", 0.919, 0.1272, 0.6795], ["O", 0.3322, 0.6619, 0.9636], ["O", 0.0007, 0.5168, 0.6244], ["O", 0.8926, 0.3791, 0.7419], ["O", 0.5253, 0.517, 0.9658], ["O", 0.1001, 0.052, 0.7961], ["Lu", 0.4656, 0.2655, 0.9271], ["Lu", 0.9901, 0.8246, 0.7819], ["Lu", 0.295, 0.4835, 0.8136], ["O", 0.9132, 0.1026, 0.7392], ["O", 0.1109, 0.8326, 0.856], ["Lu", 0.8329, 0.339, 0.6485], ["O", 0.0908, 0.1665, 0.8589], ["Hf", 0.6844, 0.7722, 0.8193], ["O", 0.9974, 0.8548, 0.7383], ["O", 0.2562, 0.7465, 0.7373], ["O", 0.6728, 0.2488, 0.7961], ["O", 0.8423, 0.1727, 0.624], ["Lu", 0.8968, 0.7108, 0.8774], ["Lu", 0.5096, 0.2613, 0.6585], ["O", 0.0296, 0.6456, 0.7931], ["Lu", 0.8031, 0.4797, 0.7103], ["Lu", 0.6554, 0.1051, 0.9351], ["O", 0.8299, 0.6689, 0.9654], ["Lu", 0.3634, 0.4959, 0.9389], ["O", 0.9584, 0.2626, 0.8998], ["Lu", 0.8053, 0.4842, 0.8058], ["N", 0.7159, 0.6081, 0.9091], ["O", 0.4118, 0.2332, 0.8407], ["Lu", 0.7786, 0.8083, 0.9376], ["O", 0.9604, 0.5635, 0.9033], ["N", 0.5353, 0.0173, 0.6295], ["Hf", 0.9591, 0.2837, 0.7096], ["O", 0.8269, 0.1613, 0.965], ["Lu", 0.0086, 0.3323, 0.9431], ["N", 0.3214, 0.1789, 0.962], ["Lu", 0.1658, 0.6748, 0.9367], ["O", 0.0703, 0.9742, 0.6835], ["N", 0.3126, 0.1411, 0.6312], ["O", 0.1611, 0.7647, 0.6763], ["Lu", 0.4927, 0.8002, 0.7144], ["O", 0.1916, 0.5038, 0.9168], ["Lu", 0.1854, 0.3849, 0.8803], ["N", 0.7621, 0.6717, 0.7909], ["O", 0.6737, 0.8402, 0.686], ["O", 0.1416, 0.8229, 0.6214], ["O", 0.328, 0.7076, 0.6246], ["N", 0.7912, 0.4919, 0.8505], ["Lu", 0.3986, 0.8807, 0.7722], ["N", 0.3674, 0.952, 0.8148], ["Lu", 0.1216, 0.1555, 0.6508], ["Lu", 0.5311, 0.1649, 0.7244], ["O", 0.9695, 0.9837, 0.9647], ["O", 0.8138, 0.1833, 0.8518], ["O", 0.834, 0.8757, 0.8495], ["O", 0.9873, 0.4514, 0.684], ["O", 0.1819, 0.3438, 0.9654], ["Lu", 0.1829, 0.5588, 0.6546], ["N", 0.6715, 0.2808, 0.9029], ["O", 0.3832, 0.0557, 0.6899], ["O", 0.1903, 0.5314, 0.8477], ["O", 0.7099, 0.9508, 0.916], ["N", 0.1689, 0.3615, 0.6312], ["Lu", 0.9527, 0.1291, 0.8222], ["O", 0.3671, 0.6331, 0.6838], ["N", 0.1602, 0.8367, 0.9617], ["O", 0.3338, 0.0437, 0.7543], ["Hf", 0.8414, 0.3667, 0.8781], ["Lu", 0.3445, 0.1403, 0.7978], ["Lu", 0.6482, 0.649, 0.6578], ["O", 0.818, 0.6729, 0.686], ["Lu", 0.9924, 0.7881, 0.6543], ["O", 0.3552, 0.3479, 0.7802], ["Lu", 0.6057, 0.0896, 0.8289], ["Lu", 0.5477, 0.4459, 0.8655], ["Lu", 0.5627, 0.5226, 0.7657], ["Lu", 0.2305, 0.0666, 0.8652], ["Lu", 0.1953, 0.7284, 0.8297]]}, "structure_after_r2scan": {"lattice_angstrom": [[9.228, 5.328, 0.0], [-9.228, 5.328, 0.0], [0.0, 0.0, 46.47]], "sites_fractional": [["Si", 0.003, 0.5065, 0.5899], ["Si", 0.1636, 0.8338, 0.5869], ["Si", 0.9933, 0.9959, 0.5896], ["Si", 0.1672, 0.3353, 0.5946], ["Si", 0.3345, 0.6773, 0.5901], ["Si", 0.3292, 0.1569, 0.594], ["Si", 0.4964, 0.4962, 0.5823], ["Si", 0.6613, 0.8253, 0.5891], ["Si", 0.5147, 0.005, 0.5926], ["Si", 0.6716, 0.3388, 0.5913], ["Si", 0.8322, 0.6656, 0.5895], ["Si", 0.8365, 0.1685, 0.5882], ["C", 0.1668, 0.6681, 0.5751], ["C", 0.3385, 0.9994, 0.5774], ["C", 0.1658, 0.1662, 0.5787], ["C", 0.3317, 0.5034, 0.578], ["C", 0.5025, 0.8353, 0.5761], ["C", 0.4966, 0.3284, 0.5777], ["C", 0.6654, 0.6628, 0.5753], ["C", 0.8283, 0.9961, 0.5759], ["C", 0.6707, 0.1716, 0.5763], ["C", 0.8356, 0.503, 0.576], ["C", 0.9958, 0.8329, 0.5752], ["C", 0.004, 0.3377, 0.5772], ["Si", 0.1666, 0.6667, 0.5352], ["Si", 0.3351, 0.0003, 0.5364], ["Si", 0.1664, 0.1665, 0.5371], ["Si", 0.332, 0.5003, 0.5356], ["Si", 0.5003, 0.8346, 0.5358], ["Si", 0.4989, 0.3312, 0.5356], ["Si", 0.667, 0.6664, 0.5345], ["Si", 0.832, 0.9994, 0.5355], ["Si", 0.6671, 0.1673, 0.536], ["Si", 0.8343, 0.5003, 0.5357], ["Si", 0.9992, 0.8331, 0.5352], ["Si", 0.0009, 0.3341, 0.5363], ["C", 0.1667, 0.5, 0.5221], ["C", 0.3333, 0.8333, 0.5221], ["C", 0.1667, 1.0, 0.5221], ["C", 0.3333, 0.3333, 0.5221], ["C", 0.5, 0.6667, 0.5221], ["C", 0.5, 0.1667, 0.5221], ["C", 0.6667, 0.5, 0.5221], ["C", 0.8333, 0.8333, 0.5221], ["C", 0.6667, 1.0, 0.5221], ["C", 0.8333, 0.3333, 0.5221], ["C", 0.0, 0.6667, 0.5221], ["C", 0.0, 0.1667, 0.5221], ["Si", 0.1667, 0.5, 0.4814], ["Si", 0.3333, 0.8333, 0.4814], ["Si", 0.1667, 1.0, 0.4814], ["Si", 0.3333, 0.3333, 0.4814], ["Si", 0.5, 0.6667, 0.4814], ["Si", 0.5, 0.1667, 0.4814], ["Si", 0.6667, 0.5, 0.4814], ["Si", 0.8333, 0.8333, 0.4814], ["Si", 0.6667, 1.0, 0.4814], ["Si", 0.8333, 0.3333, 0.4814], ["Si", 0.0, 0.6667, 0.4814], ["Si", 0.0, 0.1667, 0.4814], ["C", 0.1667, 0.6667, 0.4678], ["C", 0.3333, 0.0, 0.4678], ["C", 0.1667, 0.1667, 0.4678], ["C", 0.3333, 0.5, 0.4678], ["C", 0.5, 0.8333, 0.4678], ["C", 0.5, 0.3333, 0.4678], ["C", 0.6667, 0.6667, 0.4678], ["C", 0.8333, 0.0, 0.4678], ["C", 0.6667, 0.1667, 0.4678], ["C", 0.8333, 0.5, 0.4678], ["C", 0.0, 0.8333, 0.4678], ["C", 0.0, 0.3333, 0.4678], ["Si", 0.1667, 0.6667, 0.4272], ["Si", 0.3333, 0.0, 0.4272], ["Si", 0.1667, 0.1667, 0.4272], ["Si", 0.3333, 0.5, 0.4272], ["Si", 0.5, 0.8333, 0.4272], ["Si", 0.5, 0.3333, 0.4272], ["Si", 0.6667, 0.6667, 0.4272], ["Si", 0.8333, 0.0, 0.4272], ["Si", 0.6667, 0.1667, 0.4272], ["Si", 0.8333, 0.5, 0.4272], ["Si", 0.0, 0.8333, 0.4272], ["Si", 0.0, 0.3333, 0.4272], ["C", 1.0, 0.5, 0.4137], ["C", 0.1667, 0.8333, 0.4137], ["C", 0.0, 0.0, 0.4137], ["C", 0.1667, 0.3333, 0.4137], ["C", 0.3333, 0.6667, 0.4137], ["C", 0.3333, 0.1667, 0.4137], ["C", 0.5, 0.5, 0.4137], ["C", 0.6667, 0.8333, 0.4137], ["C", 0.5, 1.0, 0.4137], ["C", 0.6667, 0.3333, 0.4137], ["C", 0.8333, 0.6667, 0.4137], ["C", 0.8333, 0.1667, 0.4137], ["Si", 1.0, 0.5, 0.373], ["Si", 0.1667, 0.8333, 0.373], ["Si", 0.0, 0.0, 0.373], ["Si", 0.1667, 0.3333, 0.373], ["Si", 0.3333, 0.6667, 0.373], ["Si", 0.3333, 0.1667, 0.373], ["Si", 0.5, 0.5, 0.373], ["Si", 0.6667, 0.8333, 0.373], ["Si", 0.5, 1.0, 0.373], ["Si", 0.6667, 0.3333, 0.373], ["Si", 0.8333, 0.6667, 0.373], ["Si", 0.8333, 0.1667, 0.373], ["C", 0.1667, 0.6667, 0.3594], ["C", 0.3333, 0.0, 0.3594], ["C", 0.1667, 0.1667, 0.3594], ["C", 0.3333, 0.5, 0.3594], ["C", 0.5, 0.8333, 0.3594], ["C", 0.5, 0.3333, 0.3594], ["C", 0.6667, 0.6667, 0.3594], ["C", 0.8333, 0.0, 0.3594], ["C", 0.6667, 0.1667, 0.3594], ["C", 0.8333, 0.5, 0.3594], ["C", 0.0, 0.8333, 0.3594], ["C", 0.0, 0.3333, 0.3594], ["H", 0.1667, 0.6667, 0.3364], ["H", 0.3333, 0.0, 0.3364], ["H", 0.1667, 0.1667, 0.3364], ["H", 0.3333, 0.5, 0.3364], ["H", 0.5, 0.8333, 0.3364], ["H", 0.5, 0.3333, 0.3364], ["H", 0.6667, 0.6667, 0.3364], ["H", 0.8333, 0.0, 0.3364], ["H", 0.6667, 0.1667, 0.3364], ["H", 0.8333, 0.5, 0.3364], ["H", 0.0, 0.8333, 0.3364], ["H", 0.0, 0.3333, 0.3364], ["Si", 0.9984, 0.5015, 0.9985], ["Si", 0.1676, 0.8329, 0.9977], ["Si", 0.9935, 0.9926, 0.9994], ["Si", 0.165, 0.3292, 0.0022], ["Si", 0.3305, 0.661, 0.9994], ["Si", 0.3322, 0.1726, 0.9967], ["Si", 0.5076, 0.5082, 0.0], ["Si", 0.6652, 0.8333, 0.0086], ["Si", 0.4974, 0.0004, 0.9983], ["Si", 0.6622, 0.3304, 0.9971], ["Si", 0.8379, 0.6647, 0.0004], ["Si", 0.8307, 0.1667, 0.0006], ["C", 0.1668, 0.6658, 0.013], ["C", 0.3335, 0.003, 0.0119], ["C", 0.1617, 0.1609, 0.0134], ["C", 0.335, 0.4987, 0.0137], ["C", 0.4965, 0.8316, 0.013], ["C", 0.5004, 0.3367, 0.0124], ["C", 0.6727, 0.6701, 0.0146], ["C", 0.8321, 0.0009, 0.014], ["C", 0.6642, 0.1653, 0.0128], ["C", 0.8308, 0.4965, 0.0131], ["C", 0.0004, 0.8316, 0.0134], ["C", 0.9984, 0.3334, 0.0133], ["Si", 0.1662, 0.6662, 0.0535], ["Si", 0.3334, 0.0013, 0.0529], ["Si", 0.1662, 0.1647, 0.0538], ["Si", 0.3332, 0.4991, 0.0541], ["Si", 0.4983, 0.8331, 0.0547], ["Si", 0.4996, 0.3331, 0.0532], ["Si", 0.668, 0.6664, 0.0554], ["Si", 0.834, 0.0008, 0.0552], ["Si", 0.6658, 0.1673, 0.0535], ["Si", 0.8331, 0.499, 0.0536], ["Si", 0.0012, 0.8331, 0.0538], ["Si", 0.9993, 0.334, 0.054], ["C", 0.1667, 0.5, 0.0676], ["C", 0.3333, 0.8333, 0.0676], ["C", 0.1667, 1.0, 0.0676], ["C", 0.3333, 0.3333, 0.0676], ["C", 0.5, 0.6667, 0.0676], ["C", 0.5, 0.1667, 0.0676], ["C", 0.6667, 0.5, 0.0676], ["C", 0.8333, 0.8333, 0.0676], ["C", 0.6667, 1.0, 0.0676], ["C", 0.8333, 0.3333, 0.0676], ["C", 0.0, 0.6667, 0.0676], ["C", 0.0, 0.1667, 0.0676], ["Si", 0.1667, 0.5, 0.1084], ["Si", 0.3333, 0.8333, 0.1084], ["Si", 0.1667, 1.0, 0.1084], ["Si", 0.3333, 0.3333, 0.1084], ["Si", 0.5, 0.6667, 0.1084], ["Si", 0.5, 0.1667, 0.1084], ["Si", 0.6667, 0.5, 0.1084], ["Si", 0.8333, 0.8333, 0.1084], ["Si", 0.6667, 1.0, 0.1084], ["Si", 0.8333, 0.3333, 0.1084], ["Si", 0.0, 0.6667, 0.1084], ["Si", 0.0, 0.1667, 0.1084], ["C", 0.1667, 0.6667, 0.1219], ["C", 0.3333, 0.0, 0.1219], ["C", 0.1667, 0.1667, 0.1219], ["C", 0.3333, 0.5, 0.1219], ["C", 0.5, 0.8333, 0.1219], ["C", 0.5, 0.3333, 0.1219], ["C", 0.6667, 0.6667, 0.1219], ["C", 0.8333, 0.0, 0.1219], ["C", 0.6667, 0.1667, 0.1219], ["C", 0.8333, 0.5, 0.1219], ["C", 0.0, 0.8333, 0.1219], ["C", 0.0, 0.3333, 0.1219], ["Si", 0.1667, 0.6667, 0.1626], ["Si", 0.3333, 0.0, 0.1626], ["Si", 0.1667, 0.1667, 0.1626], ["Si", 0.3333, 0.5, 0.1626], ["Si", 0.5, 0.8333, 0.1626], ["Si", 0.5, 0.3333, 0.1626], ["Si", 0.6667, 0.6667, 0.1626], ["Si", 0.8333, 0.0, 0.1626], ["Si", 0.6667, 0.1667, 0.1626], ["Si", 0.8333, 0.5, 0.1626], ["Si", 0.0, 0.8333, 0.1626], ["Si", 0.0, 0.3333, 0.1626], ["C", 1.0, 0.5, 0.176], ["C", 0.1667, 0.8333, 0.176], ["C", 0.0, 0.0, 0.176], ["C", 0.1667, 0.3333, 0.176], ["C", 0.3333, 0.6667, 0.176], ["C", 0.3333, 0.1667, 0.176], ["C", 0.5, 0.5, 0.176], ["C", 0.6667, 0.8333, 0.176], ["C", 0.5, 1.0, 0.176], ["C", 0.6667, 0.3333, 0.176], ["C", 0.8333, 0.6667, 0.176], ["C", 0.8333, 0.1667, 0.176], ["Si", 1.0, 0.5, 0.2167], ["Si", 0.1667, 0.8333, 0.2167], ["Si", 0.0, 0.0, 0.2167], ["Si", 0.1667, 0.3333, 0.2167], ["Si", 0.3333, 0.6667, 0.2167], ["Si", 0.3333, 0.1667, 0.2167], ["Si", 0.5, 0.5, 0.2167], ["Si", 0.6667, 0.8333, 0.2167], ["Si", 0.5, 1.0, 0.2167], ["Si", 0.6667, 0.3333, 0.2167], ["Si", 0.8333, 0.6667, 0.2167], ["Si", 0.8333, 0.1667, 0.2167], ["C", 0.1667, 0.6667, 0.2303], ["C", 0.3333, 0.0, 0.2303], ["C", 0.1667, 0.1667, 0.2303], ["C", 0.3333, 0.5, 0.2303], ["C", 0.5, 0.8333, 0.2303], ["C", 0.5, 0.3333, 0.2303], ["C", 0.6667, 0.6667, 0.2303], ["C", 0.8333, 0.0, 0.2303], ["C", 0.6667, 0.1667, 0.2303], ["C", 0.8333, 0.5, 0.2303], ["C", 0.0, 0.8333, 0.2303], ["C", 0.0, 0.3333, 0.2303], ["H", 0.1667, 0.6667, 0.2533], ["H", 0.3333, 0.0, 0.2533], ["H", 0.1667, 0.1667, 0.2533], ["H", 0.3333, 0.5, 0.2533], ["H", 0.5, 0.8333, 0.2533], ["H", 0.5, 0.3333, 0.2533], ["H", 0.6667, 0.6667, 0.2533], ["H", 0.8333, 0.0, 0.2533], ["H", 0.6667, 0.1667, 0.2533], ["H", 0.8333, 0.5, 0.2533], ["H", 0.0, 0.8333, 0.2533], ["H", 0.0, 0.3333, 0.2533], ["Lu", 0.7207, 0.9823, 0.6493], ["O", 0.9687, 0.8861, 0.906], ["O", 0.3178, 0.624, 0.7899], ["N", 0.0759, 0.2884, 0.7915], ["N", 0.5951, 0.9766, 0.7403], ["N", 0.6566, 0.3201, 0.9604], ["N", 0.683, 0.3556, 0.6271], ["Lu", 0.2074, 0.8644, 0.7138], ["Lu", 0.333, 0.9162, 0.647], ["Lu", 0.1482, 0.1913, 0.7612], ["Lu", 0.7847, 0.1079, 0.7663], ["N", 0.7278, 0.9487, 0.8034], ["Lu", 0.3903, 0.4454, 0.7067], ["N", 0.5326, 0.5572, 0.8321], ["N", 0.7038, 0.2559, 0.6881], ["N", 0.383, 0.3394, 0.8986], ["O", 0.9705, 0.9826, 0.6245], ["Lu", 0.1471, 0.9875, 0.9396], ["O", 0.5081, 0.4177, 0.6741], ["Lu", 0.9044, 0.9035, 0.7062], ["Lu", 0.8863, 0.0115, 0.8843], ["O", 0.6268, 0.3733, 0.7391], ["O", 0.8201, 0.6679, 0.6248], ["N", 0.1776, 0.3498, 0.7265], ["Lu", 0.1358, 0.5024, 0.76], ["O", 0.5244, 0.611, 0.7363], ["O", 0.311, 0.0203, 0.9065], ["Hf", 0.8072, 0.4862, 0.9369], ["O", 0.6521, 0.7959, 0.6244], ["N", 0.9936, 0.502, 0.9612], ["O", 0.503, 0.9911, 0.9633], ["O", 0.9387, 0.1049, 0.6797], ["O", 0.3321, 0.6519, 0.9645], ["O", 0.0102, 0.5231, 0.626], ["O", 0.908, 0.3493, 0.7421], ["O", 0.5372, 0.5535, 0.9658], ["O", 0.116, 0.022, 0.7963], ["Lu", 0.4722, 0.221, 0.9259], ["Lu", 0.0114, 0.7967, 0.7808], ["Lu", 0.3122, 0.4547, 0.8132], ["O", 0.9333, 0.075, 0.7384], ["O", 0.1295, 0.8067, 0.8553], ["Lu", 0.8468, 0.3309, 0.6481], ["O", 0.1026, 0.1382, 0.8591], ["Hf", 0.7049, 0.7437, 0.8188], ["O", 0.0125, 0.8269, 0.7372], ["O", 0.2691, 0.7152, 0.7363], ["O", 0.6952, 0.2206, 0.7956], ["O", 0.8478, 0.1666, 0.6235], ["Lu", 0.9135, 0.6832, 0.8763], ["Lu", 0.521, 0.2395, 0.6573], ["O", 0.0496, 0.6169, 0.793], ["Lu", 0.8135, 0.4522, 0.7109], ["Lu", 0.6678, 0.0759, 0.9344], ["O", 0.8298, 0.653, 0.9649], ["Lu", 0.355, 0.4279, 0.9413], ["O", 0.9738, 0.2387, 0.899], ["Lu", 0.8244, 0.4559, 0.8055], ["N", 0.727, 0.5819, 0.9068], ["O", 0.426, 0.2017, 0.8411], ["Lu", 0.7686, 0.7649, 0.9342], ["O", 0.9699, 0.527, 0.9032], ["N", 0.545, 0.0106, 0.6296], ["Hf", 0.9785, 0.2612, 0.7092], ["O", 0.835, 0.1584, 0.9651], ["Lu", 0.0117, 0.3302, 0.9411], ["N", 0.3236, 0.1912, 0.9602], ["Lu", 0.1844, 0.6692, 0.9374], ["O", 0.0802, 0.9331, 0.6804], ["N", 0.3232, 0.1334, 0.6307], ["O", 0.183, 0.7346, 0.6759], ["Lu", 0.5111, 0.7763, 0.713], ["O", 0.2144, 0.4845, 0.9175], ["Lu", 0.2006, 0.3616, 0.8808], ["N", 0.7842, 0.6444, 0.7906], ["O", 0.6913, 0.823, 0.6849], ["O", 0.1458, 0.828, 0.6215], ["O", 0.3285, 0.6999, 0.6246], ["N", 0.8053, 0.463, 0.8502], ["Lu", 0.4123, 0.8512, 0.7708], ["N", 0.3877, 0.9226, 0.8137], ["Lu", 0.1311, 0.1357, 0.6497], ["Lu", 0.5437, 0.1385, 0.7238], ["O", 0.9644, 0.9696, 0.9646], ["O", 0.8262, 0.1512, 0.8516], ["O", 0.8472, 0.8395, 0.8499], ["O", 0.0035, 0.4299, 0.6845], ["O", 0.1636, 0.3263, 0.967], ["Lu", 0.202, 0.5419, 0.6553], ["N", 0.6867, 0.2517, 0.9039], ["O", 0.3932, 0.0307, 0.6899], ["O", 0.2127, 0.5081, 0.8474], ["O", 0.7147, 0.922, 0.915], ["N", 0.1738, 0.3472, 0.6313], ["Lu", 0.9717, 0.1029, 0.8212], ["O", 0.3921, 0.6054, 0.6824], ["N", 0.1644, 0.8279, 0.9615], ["O", 0.3437, 0.0116, 0.754], ["Hf", 0.853, 0.3358, 0.8779], ["Lu", 0.3588, 0.1098, 0.7983], ["Lu", 0.6531, 0.6298, 0.6572], ["O", 0.8208, 0.6398, 0.6862], ["Lu", 0.9974, 0.7288, 0.6547], ["O", 0.3737, 0.3186, 0.7802], ["Lu", 0.625, 0.0574, 0.8269], ["Lu", 0.5656, 0.4218, 0.8662], ["Lu", 0.5795, 0.4981, 0.7663], ["Lu", 0.2434, 0.0409, 0.8662], ["Lu", 0.2154, 0.7025, 0.8292]]}, "definitions": "The barrier for holes is the channel's valence edge less the insulator's, and that for electrons is the insulator's conduction edge less the channel's. By our own rule, the glass's valence edge passes over one filled level for every 20 anions, which in oxides usually puts it 0.2 to 0.7 eV under the highest, and with nitrogen can put it further. Its conduction edge passes over up to as many empty levels that are spread over fewer than ten atoms.", "run_times": ["r²SCAN and HSE06 on the channel's crystal (8 atoms): 8 s on 16 vCPUs (Intel Xeon).", "melt, quench and vibrations of the glass with PET-MAD, 6 runs (101 atoms): 1,568 to 1,692 s each on 4 vCPUs (AMD EPYC).", "r²SCAN relaxation of the glass in the DFT code, 6 runs (101 atoms): 495 to 1,159 s each on 16 vCPUs (AMD EPYC, Intel Xeon).", "levels of the glass in the DFT code, once with HSE06 and twice with dielectric-dependent PBE0, 6 runs (101 atoms): 667 to 1,086 s each on 16 vCPUs (AMD EPYC, Intel Xeon).", "melt and quench of the insulator on the channel with PET-MAD, 10 runs (277 atoms): 819 to 1,585 s each on 16 vCPUs (AMD EPYC, Intel Xeon).", "r²SCAN relaxation of the stack in the DFT code, 10 runs (373 atoms): 244 to 989 s each on 16 vCPUs (AMD EPYC, Intel Xeon)."]}